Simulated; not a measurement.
{"material": "amorphous GeO₂ on 4H-SiC", "family": "amorphous insulators on GaN and silicon carbide", "design": {"channel": "4H-SiC", "host": "Ge", "guest": null, "share": 0.3, "nitrogen": 0}, "what": "one periodic stack of amorphous GeO₂ and 4H-SiC(0001), with two interfaces", "formula": "C120Ge35H24O82Si120", "method": "Quenched from the melt with the learned potential PET-MAD, and partly relaxed in r²SCAN with the channel's inner planes held. The barriers use this stack's line-up, HSE06 edges for the channel, and dielectric-dependent PBE0 edges for the vibrating glass. The channel is two mirrored halves, whose backs are capped with hydrogen and face each other across a gap.", "check_against_measurements": {"summary": "Barriers for holes were compared with 18 photoemission values from three groups, mostly of simple oxides on GaN. A change of insulator within one group's values was 0.63 eV off, against 1.03 eV for predicting no change, but among the metal oxides alone it was hardly better than predicting no change. Barriers for electrons failed the same check (1.6 eV off, no better than no change), and oxynitrides, the interface's own dipole and the other properties are unchecked.", "properties": {"barrier for holes": {"bar": "missed, with an error in a change of 0.63 eV, where 0.5 was allowed and predicting no change gives 1.03", "least_change_taken_as_resolved": "0.65 eV"}}, "failed": {"barrier for electrons": "an error in a change of 1.63 eV, against a bar of 0.50 and 1.60 for predicting no change"}}, "known_limit": "Against 12 measured cases on GaN and SiC, ten of this method's conduction edges were within about 0.8 eV, as often high as low. MgO's was about 3 eV too low, and that of an oxide of Al and Ti 1.5 eV too high. So a change in the barrier for electrons between insulators was no better than predicting none.", "caveats": ["By our own rule, a cell is partly crystallised if its cations' strongest Bragg peak is over half a perfect crystal's. Glassy ones have 0.15 to 0.4 of it, and some lie between.", "The hybrid's gaps of these glasses can miss those of real films by about 2 eV either way. Silica's is 9.9 eV against a measured 8.9 (Afanas'ev and Stesmans, 2000), and MgO's barriers on GaN are 2.3 eV for holes and 0.1 for electrons, against a measured 1.2 and 2.8 (Supardan and colleagues, 2019)."], "quench_ps": 13.8, "partly_crystallised": false, "strongest_bragg_peak_of_the_cations": 0.317, "barriers_ev": {"electrons": 0.034, "holes": 3.474}, "r2scan_gap_at_one_k_point_ev": 0.074, "largest_force_left_ev_angstrom": 0.084, "structure_from_learned_potential": {"lattice_angstrom": [[9.228, 5.328, 0.0], [-9.228, 5.328, 0.0], [0.0, 0.0, 47.526]], "sites_fractional": [["Si", 0.0026, 0.5013, 0.58], ["Si", 0.1658, 0.8384, 0.5761], ["Si", 0.9946, 0.0022, 0.5782], ["Si", 0.1661, 0.3343, 0.5768], ["Si", 0.3377, 0.6712, 0.5767], ["Si", 0.335, 0.1704, 0.5754], ["Si", 0.4995, 0.4998, 0.5771], ["Si", 0.6656, 0.8375, 0.5763], ["Si", 0.4974, 0.0031, 0.5773], ["Si", 0.6627, 0.3376, 0.5781], ["Si", 0.8349, 0.6709, 0.5785], ["Si", 0.833, 0.1659, 0.5775], ["C", 0.1669, 0.6685, 0.5648], ["C", 0.333, 0.0026, 0.5627], ["C", 0.1647, 0.1669, 0.564], ["C", 0.3333, 0.5019, 0.5637], ["C", 0.4998, 0.8379, 0.5631], ["C", 0.4993, 0.336, 0.5622], ["C", 0.6667, 0.6684, 0.5645], ["C", 0.8322, 0.0016, 0.5626], ["C", 0.666, 0.1698, 0.5649], ["C", 0.8357, 0.503, 0.5656], ["C", 0.9983, 0.8365, 0.564], ["C", 0.9995, 0.3355, 0.5644], ["Si", 0.1662, 0.6664, 0.5244], ["Si", 0.3335, 0.0004, 0.5235], ["Si", 0.1658, 0.1663, 0.5241], ["Si", 0.3333, 0.5001, 0.524], ["Si", 0.5001, 0.8345, 0.5237], ["Si", 0.5001, 0.3339, 0.5234], ["Si", 0.6669, 0.6668, 0.5243], ["Si", 0.8333, 0.0003, 0.5236], ["Si", 0.6665, 0.1672, 0.5246], ["Si", 0.8341, 0.5005, 0.5249], ["Si", 0.9992, 0.8339, 0.5242], ["Si", 0.9995, 0.334, 0.5244], ["C", 0.1667, 0.5, 0.5105], ["C", 0.3333, 0.8333, 0.5105], ["C", 0.1667, 1.0, 0.5105], ["C", 0.3333, 0.3333, 0.5105], ["C", 0.5, 0.6667, 0.5105], ["C", 0.5, 0.1667, 0.5105], ["C", 0.6667, 0.5, 0.5105], ["C", 0.8333, 0.8333, 0.5105], ["C", 0.6667, 1.0, 0.5105], ["C", 0.8333, 0.3333, 0.5105], ["C", 0.0, 0.6667, 0.5105], ["C", 0.0, 0.1667, 0.5105], ["Si", 0.1667, 0.5, 0.4707], ["Si", 0.3333, 0.8333, 0.4707], ["Si", 0.1667, 1.0, 0.4707], ["Si", 0.3333, 0.3333, 0.4707], ["Si", 0.5, 0.6667, 0.4707], ["Si", 0.5, 0.1667, 0.4707], ["Si", 0.6667, 0.5, 0.4707], ["Si", 0.8333, 0.8333, 0.4707], ["Si", 0.6667, 1.0, 0.4707], ["Si", 0.8333, 0.3333, 0.4707], ["Si", 0.0, 0.6667, 0.4707], ["Si", 0.0, 0.1667, 0.4707], ["C", 0.1667, 0.6667, 0.4574], ["C", 0.3333, 0.0, 0.4574], ["C", 0.1667, 0.1667, 0.4574], ["C", 0.3333, 0.5, 0.4574], ["C", 0.5, 0.8333, 0.4574], ["C", 0.5, 0.3333, 0.4574], ["C", 0.6667, 0.6667, 0.4574], ["C", 0.8333, 0.0, 0.4574], ["C", 0.6667, 0.1667, 0.4574], ["C", 0.8333, 0.5, 0.4574], ["C", 0.0, 0.8333, 0.4574], ["C", 0.0, 0.3333, 0.4574], ["Si", 0.1667, 0.6667, 0.4177], ["Si", 0.3333, 0.0, 0.4177], ["Si", 0.1667, 0.1667, 0.4177], ["Si", 0.3333, 0.5, 0.4177], ["Si", 0.5, 0.8333, 0.4177], ["Si", 0.5, 0.3333, 0.4177], ["Si", 0.6667, 0.6667, 0.4177], ["Si", 0.8333, 0.0, 0.4177], ["Si", 0.6667, 0.1667, 0.4177], ["Si", 0.8333, 0.5, 0.4177], ["Si", 0.0, 0.8333, 0.4177], ["Si", 0.0, 0.3333, 0.4177], ["C", 1.0, 0.5, 0.4045], ["C", 0.1667, 0.8333, 0.4045], ["C", 0.0, 0.0, 0.4045], ["C", 0.1667, 0.3333, 0.4045], ["C", 0.3333, 0.6667, 0.4045], ["C", 0.3333, 0.1667, 0.4045], ["C", 0.5, 0.5, 0.4045], ["C", 0.6667, 0.8333, 0.4045], ["C", 0.5, 1.0, 0.4045], ["C", 0.6667, 0.3333, 0.4045], ["C", 0.8333, 0.6667, 0.4045], ["C", 0.8333, 0.1667, 0.4045], ["Si", 1.0, 0.5, 0.3647], ["Si", 0.1667, 0.8333, 0.3647], ["Si", 0.0, 0.0, 0.3647], ["Si", 0.1667, 0.3333, 0.3647], ["Si", 0.3333, 0.6667, 0.3647], ["Si", 0.3333, 0.1667, 0.3647], ["Si", 0.5, 0.5, 0.3647], ["Si", 0.6667, 0.8333, 0.3647], ["Si", 0.5, 1.0, 0.3647], ["Si", 0.6667, 0.3333, 0.3647], ["Si", 0.8333, 0.6667, 0.3647], ["Si", 0.8333, 0.1667, 0.3647], ["C", 0.1667, 0.6667, 0.3514], ["C", 0.3333, 0.0, 0.3514], ["C", 0.1667, 0.1667, 0.3514], ["C", 0.3333, 0.5, 0.3514], ["C", 0.5, 0.8333, 0.3514], ["C", 0.5, 0.3333, 0.3514], ["C", 0.6667, 0.6667, 0.3514], ["C", 0.8333, 0.0, 0.3514], ["C", 0.6667, 0.1667, 0.3514], ["C", 0.8333, 0.5, 0.3514], ["C", 0.0, 0.8333, 0.3514], ["C", 0.0, 0.3333, 0.3514], ["H", 0.1667, 0.6667, 0.3289], ["H", 0.3333, 0.0, 0.3289], ["H", 0.1667, 0.1667, 0.3289], ["H", 0.3333, 0.5, 0.3289], ["H", 0.5, 0.8333, 0.3289], ["H", 0.5, 0.3333, 0.3289], ["H", 0.6667, 0.6667, 0.3289], ["H", 0.8333, 0.0, 0.3289], ["H", 0.6667, 0.1667, 0.3289], ["H", 0.8333, 0.5, 0.3289], ["H", 0.0, 0.8333, 0.3289], ["H", 0.0, 0.3333, 0.3289], ["Si", 0.0019, 0.5048, 0.0006], ["Si", 0.1677, 0.8352, 0.002], ["Si", 0.0075, 0.0041, 0.0004], ["Si", 0.1699, 0.335, 0.0008], ["Si", 0.3352, 0.6719, 0.9995], ["Si", 0.3365, 0.1684, 0.0018], ["Si", 0.4975, 0.4987, 0.9988], ["Si", 0.6687, 0.838, 0.0012], ["Si", 0.5045, 0.0042, 0.0009], ["Si", 0.6762, 0.3376, 0.9988], ["Si", 0.8341, 0.6726, 0.0003], ["Si", 0.8383, 0.1712, 0.0019], ["C", 0.1689, 0.6687, 0.0133], ["C", 0.337, 0.0019, 0.014], ["C", 0.1704, 0.1699, 0.0144], ["C", 0.3352, 0.5039, 0.0128], ["C", 0.5009, 0.8358, 0.0137], ["C", 0.5062, 0.3363, 0.012], ["C", 0.6641, 0.6671, 0.0124], ["C", 0.839, 0.0031, 0.0135], ["C", 0.6705, 0.1709, 0.0139], ["C", 0.8356, 0.5051, 0.0131], ["C", 0.0007, 0.8357, 0.0141], ["C", 0.004, 0.338, 0.0132], ["Si", 0.1671, 0.6668, 0.0531], ["Si", 0.3342, 0.0003, 0.0534], ["Si", 0.1669, 0.167, 0.0535], ["Si", 0.334, 0.501, 0.0527], ["Si", 0.4998, 0.8335, 0.0532], ["Si", 0.5016, 0.3342, 0.0525], ["Si", 0.6657, 0.6663, 0.0527], ["Si", 0.8346, 0.0004, 0.0532], ["Si", 0.667, 0.1676, 0.0532], ["Si", 0.8334, 0.5007, 0.0529], ["Si", 0.9998, 0.8336, 0.0534], ["Si", 0.0007, 0.3342, 0.0531], ["C", 0.1667, 0.5, 0.0661], ["C", 0.3333, 0.8333, 0.0661], ["C", 0.1667, 1.0, 0.0661], ["C", 0.3333, 0.3333, 0.0661], ["C", 0.5, 0.6667, 0.0661], ["C", 0.5, 0.1667, 0.0661], ["C", 0.6667, 0.5, 0.0661], ["C", 0.8333, 0.8333, 0.0661], ["C", 0.6667, 1.0, 0.0661], ["C", 0.8333, 0.3333, 0.0661], ["C", 0.0, 0.6667, 0.0661], ["C", 0.0, 0.1667, 0.0661], ["Si", 0.1667, 0.5, 0.106], ["Si", 0.3333, 0.8333, 0.106], ["Si", 0.1667, 1.0, 0.106], ["Si", 0.3333, 0.3333, 0.106], ["Si", 0.5, 0.6667, 0.106], ["Si", 0.5, 0.1667, 0.106], ["Si", 0.6667, 0.5, 0.106], ["Si", 0.8333, 0.8333, 0.106], ["Si", 0.6667, 1.0, 0.106], ["Si", 0.8333, 0.3333, 0.106], ["Si", 0.0, 0.6667, 0.106], ["Si", 0.0, 0.1667, 0.106], ["C", 0.1667, 0.6667, 0.1192], ["C", 0.3333, 0.0, 0.1192], ["C", 0.1667, 0.1667, 0.1192], ["C", 0.3333, 0.5, 0.1192], ["C", 0.5, 0.8333, 0.1192], ["C", 0.5, 0.3333, 0.1192], ["C", 0.6667, 0.6667, 0.1192], ["C", 0.8333, 0.0, 0.1192], ["C", 0.6667, 0.1667, 0.1192], ["C", 0.8333, 0.5, 0.1192], ["C", 0.0, 0.8333, 0.1192], ["C", 0.0, 0.3333, 0.1192], ["Si", 0.1667, 0.6667, 0.1589], ["Si", 0.3333, 0.0, 0.1589], ["Si", 0.1667, 0.1667, 0.1589], ["Si", 0.3333, 0.5, 0.1589], ["Si", 0.5, 0.8333, 0.1589], ["Si", 0.5, 0.3333, 0.1589], ["Si", 0.6667, 0.6667, 0.1589], ["Si", 0.8333, 0.0, 0.1589], ["Si", 0.6667, 0.1667, 0.1589], ["Si", 0.8333, 0.5, 0.1589], ["Si", 0.0, 0.8333, 0.1589], ["Si", 0.0, 0.3333, 0.1589], ["C", 1.0, 0.5, 0.1721], ["C", 0.1667, 0.8333, 0.1721], ["C", 0.0, 0.0, 0.1721], ["C", 0.1667, 0.3333, 0.1721], ["C", 0.3333, 0.6667, 0.1721], ["C", 0.3333, 0.1667, 0.1721], ["C", 0.5, 0.5, 0.1721], ["C", 0.6667, 0.8333, 0.1721], ["C", 0.5, 1.0, 0.1721], ["C", 0.6667, 0.3333, 0.1721], ["C", 0.8333, 0.6667, 0.1721], ["C", 0.8333, 0.1667, 0.1721], ["Si", 1.0, 0.5, 0.2119], ["Si", 0.1667, 0.8333, 0.2119], ["Si", 0.0, 0.0, 0.2119], ["Si", 0.1667, 0.3333, 0.2119], ["Si", 0.3333, 0.6667, 0.2119], ["Si", 0.3333, 0.1667, 0.2119], ["Si", 0.5, 0.5, 0.2119], ["Si", 0.6667, 0.8333, 0.2119], ["Si", 0.5, 1.0, 0.2119], ["Si", 0.6667, 0.3333, 0.2119], ["Si", 0.8333, 0.6667, 0.2119], ["Si", 0.8333, 0.1667, 0.2119], ["C", 0.1667, 0.6667, 0.2252], ["C", 0.3333, 0.0, 0.2252], ["C", 0.1667, 0.1667, 0.2252], ["C", 0.3333, 0.5, 0.2252], ["C", 0.5, 0.8333, 0.2252], ["C", 0.5, 0.3333, 0.2252], ["C", 0.6667, 0.6667, 0.2252], ["C", 0.8333, 0.0, 0.2252], ["C", 0.6667, 0.1667, 0.2252], ["C", 0.8333, 0.5, 0.2252], ["C", 0.0, 0.8333, 0.2252], ["C", 0.0, 0.3333, 0.2252], ["H", 0.1667, 0.6667, 0.2477], ["H", 0.3333, 0.0, 0.2477], ["H", 0.1667, 0.1667, 0.2477], ["H", 0.3333, 0.5, 0.2477], ["H", 0.5, 0.8333, 0.2477], ["H", 0.5, 0.3333, 0.2477], ["H", 0.6667, 0.6667, 0.2477], ["H", 0.8333, 0.0, 0.2477], ["H", 0.6667, 0.1667, 0.2477], ["H", 0.8333, 0.5, 0.2477], ["H", 0.0, 0.8333, 0.2477], ["H", 0.0, 0.3333, 0.2477], ["Ge", 0.1838, 0.0024, 0.9512], ["O", 0.1864, 0.5405, 0.8708], ["O", 0.277, 0.9869, 0.9216], ["O", 0.6883, 0.2151, 0.7532], ["Ge", 0.6884, 0.1938, 0.7158], ["Ge", 0.827, 0.3687, 0.7695], ["O", 0.1734, 0.3302, 0.9664], ["O", 0.5233, 0.0107, 0.9663], ["Ge", 0.6121, 0.5333, 0.858], ["O", 0.3468, 0.1731, 0.61], ["O", 0.6691, 0.4673, 0.8301], ["O", 0.7996, 0.5187, 0.7715], ["O", 0.7279, 0.0415, 0.6585], ["O", 0.0314, 0.2882, 0.6633], ["Ge", 0.15, 0.8275, 0.9052], ["O", 0.8102, 0.8495, 0.8143], ["O", 0.193, 0.9533, 0.8162], ["O", 0.3559, 0.352, 0.6561], ["O", 0.1683, 0.8544, 0.6103], ["Ge", 0.1502, 0.5015, 0.7362], ["O", 0.3096, 0.1079, 0.8684], ["O", 0.8802, 0.4568, 0.8632], ["O", 0.298, 0.0614, 0.6567], ["O", 0.004, 0.9782, 0.8597], ["O", 0.2399, 0.3195, 0.8621], ["O", 0.0148, 0.564, 0.6782], ["O", 0.7207, 0.3624, 0.7059], ["Ge", 0.8083, 0.9907, 0.6298], ["O", 0.4794, 0.9995, 0.6121], ["Ge", 0.3405, 0.6444, 0.7894], ["Ge", 0.8254, 0.7029, 0.93], ["O", 0.8228, 0.5443, 0.9191], ["O", 0.5405, 0.287, 0.6611], ["O", 0.7248, 0.0255, 0.9179], ["Ge", 0.3192, 0.3855, 0.9431], ["O", 0.0009, 0.0713, 0.7289], ["O", 0.973, 0.0009, 0.6124], ["Ge", 0.3178, 0.6682, 0.9283], ["O", 0.1061, 0.121, 0.6788], ["O", 0.6864, 0.7316, 0.9188], ["O", 0.9377, 0.3745, 0.9152], ["O", 0.4779, 0.4818, 0.9641], ["O", 0.8488, 0.1702, 0.7146], ["O", 0.7544, 0.9926, 0.7684], ["Ge", 0.8799, 0.6835, 0.7528], ["Ge", 0.6191, 0.917, 0.6834], ["O", 0.3049, 0.5047, 0.9197], ["O", 0.159, 0.3279, 0.6109], ["Ge", 0.2952, 0.4935, 0.8496], ["O", 0.6648, 0.8482, 0.6103], ["O", 0.1542, 0.6671, 0.9156], ["O", 0.3267, 0.16, 0.9675], ["O", 0.8274, 0.6805, 0.9663], ["O", 0.3042, 0.5562, 0.7578], ["O", 0.1442, 0.8154, 0.8693], ["Ge", 0.3611, 0.7037, 0.6461], ["O", 0.82, 0.3369, 0.6536], ["Ge", 0.1596, 0.969, 0.8509], ["Ge", 0.0354, 0.2058, 0.7005], ["Ge", 0.8447, 0.4876, 0.8272], ["O", 0.2184, 0.5267, 0.6549], ["Ge", 0.3436, 0.2709, 0.8831], ["O", 0.1594, 0.375, 0.7145], ["O", 0.6891, 0.8652, 0.7124], ["O", 0.9039, 0.6667, 0.7179], ["O", 0.8142, 0.8677, 0.6563], ["O", 0.8365, 0.1529, 0.6114], ["O", 0.2892, 0.2482, 0.919], ["O", 0.1792, 0.9036, 0.7079], ["O", 0.4635, 0.8021, 0.9096], ["Ge", 0.8166, 0.0005, 0.7336], ["Ge", 0.7031, 0.8251, 0.7843], ["O", 0.0227, 0.8058, 0.6655], ["Ge", 0.8237, 0.8573, 0.8503], ["Ge", 0.3213, 0.9588, 0.6311], ["Ge", 0.6458, 0.8545, 0.9015], ["O", 0.8453, 0.6774, 0.6128], ["O", 0.1694, 0.664, 0.7251], ["Ge", 0.4782, 0.3307, 0.6301], ["O", 0.8287, 0.3448, 0.8069], ["O", 0.7093, 0.9079, 0.8675], ["Ge", 0.8579, 0.4341, 0.9418], ["O", 0.3611, 0.6782, 0.6105], ["O", 0.4964, 0.7421, 0.6708], ["O", 0.168, 0.8452, 0.968], ["O", 0.2562, 0.5061, 0.8152], ["O", 0.5578, 0.0252, 0.7033], ["O", 0.99, 0.6621, 0.8219], ["O", 0.0485, 0.8029, 0.7682], ["Ge", 0.8521, 0.7336, 0.6473], ["O", 0.7016, 0.3427, 0.9639], ["O", 0.3078, 0.826, 0.6558], ["Ge", 0.7188, 0.4037, 0.6692], ["Ge", 0.6816, 0.0174, 0.9528], ["O", 0.8327, 0.1701, 0.9674], ["Ge", 0.206, 0.3529, 0.6457], ["Ge", 0.0064, 0.4513, 0.6503], ["O", 0.3348, 0.6826, 0.9649], ["Ge", 0.0184, 0.4837, 0.8853], ["O", 0.5265, 0.7334, 0.7972], ["O", 0.0217, 0.5079, 0.6146], ["O", 0.0301, 0.0075, 0.9658], ["O", 0.0006, 0.5112, 0.9662], ["O", 0.4928, 0.4856, 0.6114], ["O", 0.7613, 0.7505, 0.7583], ["Ge", 0.125, 0.7851, 0.7986], ["O", 0.2763, 0.764, 0.7962], ["O", 0.6409, 0.3462, 0.6115], ["O", 0.6723, 0.859, 0.967], ["O", 0.4848, 0.5953, 0.8556], ["Ge", 0.071, 0.713, 0.7008], ["O", 0.5301, 0.3982, 0.8841], ["O", 0.0028, 0.8395, 0.9205], ["Ge", 0.1492, 0.984, 0.6784], ["O", 0.7426, 0.5773, 0.6666], ["O", 0.0017, 0.4149, 0.7596], ["O", 0.7757, 0.6902, 0.8671]]}, "structure_after_r2scan": {"lattice_angstrom": [[9.228, 5.328, 0.0], [-9.228, 5.328, 0.0], [0.0, 0.0, 47.526]], "sites_fractional": [["Si", 0.0026, 0.499, 0.5794], ["Si", 0.1655, 0.835, 0.5759], ["Si", 0.9938, 0.9984, 0.5776], ["Si", 0.1656, 0.3317, 0.5761], ["Si", 0.3371, 0.6686, 0.576], ["Si", 0.3331, 0.1665, 0.575], ["Si", 0.4976, 0.4965, 0.5768], ["Si", 0.6641, 0.8352, 0.5754], ["Si", 0.4962, 0.0005, 0.5769], ["Si", 0.6622, 0.3353, 0.5774], ["Si", 0.8327, 0.6669, 0.5778], ["Si", 0.8327, 0.1639, 0.5767], ["C", 0.1663, 0.666, 0.5645], ["C", 0.3315, 0.9996, 0.5624], ["C", 0.1634, 0.1638, 0.5638], ["C", 0.3322, 0.4992, 0.5634], ["C", 0.4984, 0.8355, 0.5626], ["C", 0.4977, 0.3329, 0.562], ["C", 0.6648, 0.6654, 0.5643], ["C", 0.8316, 0.9989, 0.5621], ["C", 0.6652, 0.1674, 0.5646], ["C", 0.8349, 0.4999, 0.5651], ["C", 0.9973, 0.8331, 0.5639], ["C", 0.9989, 0.3333, 0.564], ["Si", 0.1663, 0.6661, 0.5243], ["Si", 0.3334, 0.0001, 0.5233], ["Si", 0.1657, 0.1658, 0.5239], ["Si", 0.3334, 0.4998, 0.5238], ["Si", 0.4999, 0.8343, 0.5235], ["Si", 0.4999, 0.3335, 0.5233], ["Si", 0.6665, 0.6663, 0.5242], ["Si", 0.8335, 0.0, 0.5234], ["Si", 0.6664, 0.1668, 0.5244], ["Si", 0.8342, 0.5, 0.5247], ["Si", 0.9993, 0.8335, 0.5241], ["Si", 0.9997, 0.3338, 0.5242], ["C", 0.1667, 0.5, 0.5105], ["C", 0.3333, 0.8333, 0.5105], ["C", 0.1667, 1.0, 0.5105], ["C", 0.3333, 0.3333, 0.5105], ["C", 0.5, 0.6667, 0.5105], ["C", 0.5, 0.1667, 0.5105], ["C", 0.6667, 0.5, 0.5105], ["C", 0.8333, 0.8333, 0.5105], ["C", 0.6667, 1.0, 0.5105], ["C", 0.8333, 0.3333, 0.5105], ["C", 0.0, 0.6667, 0.5105], ["C", 0.0, 0.1667, 0.5105], ["Si", 0.1667, 0.5, 0.4707], ["Si", 0.3333, 0.8333, 0.4707], ["Si", 0.1667, 1.0, 0.4707], ["Si", 0.3333, 0.3333, 0.4707], ["Si", 0.5, 0.6667, 0.4707], ["Si", 0.5, 0.1667, 0.4707], ["Si", 0.6667, 0.5, 0.4707], ["Si", 0.8333, 0.8333, 0.4707], ["Si", 0.6667, 1.0, 0.4707], ["Si", 0.8333, 0.3333, 0.4707], ["Si", 0.0, 0.6667, 0.4707], ["Si", 0.0, 0.1667, 0.4707], ["C", 0.1667, 0.6667, 0.4574], ["C", 0.3333, 0.0, 0.4574], ["C", 0.1667, 0.1667, 0.4574], ["C", 0.3333, 0.5, 0.4574], ["C", 0.5, 0.8333, 0.4574], ["C", 0.5, 0.3333, 0.4574], ["C", 0.6667, 0.6667, 0.4574], ["C", 0.8333, 0.0, 0.4574], ["C", 0.6667, 0.1667, 0.4574], ["C", 0.8333, 0.5, 0.4574], ["C", 0.0, 0.8333, 0.4574], ["C", 0.0, 0.3333, 0.4574], ["Si", 0.1667, 0.6667, 0.4177], ["Si", 0.3333, 0.0, 0.4177], ["Si", 0.1667, 0.1667, 0.4177], ["Si", 0.3333, 0.5, 0.4177], ["Si", 0.5, 0.8333, 0.4177], ["Si", 0.5, 0.3333, 0.4177], ["Si", 0.6667, 0.6667, 0.4177], ["Si", 0.8333, 0.0, 0.4177], ["Si", 0.6667, 0.1667, 0.4177], ["Si", 0.8333, 0.5, 0.4177], ["Si", 0.0, 0.8333, 0.4177], ["Si", 0.0, 0.3333, 0.4177], ["C", 1.0, 0.5, 0.4045], ["C", 0.1667, 0.8333, 0.4045], ["C", 0.0, 0.0, 0.4045], ["C", 0.1667, 0.3333, 0.4045], ["C", 0.3333, 0.6667, 0.4045], ["C", 0.3333, 0.1667, 0.4045], ["C", 0.5, 0.5, 0.4045], ["C", 0.6667, 0.8333, 0.4045], ["C", 0.5, 1.0, 0.4045], ["C", 0.6667, 0.3333, 0.4045], ["C", 0.8333, 0.6667, 0.4045], ["C", 0.8333, 0.1667, 0.4045], ["Si", 1.0, 0.5, 0.3647], ["Si", 0.1667, 0.8333, 0.3647], ["Si", 0.0, 0.0, 0.3647], ["Si", 0.1667, 0.3333, 0.3647], ["Si", 0.3333, 0.6667, 0.3647], ["Si", 0.3333, 0.1667, 0.3647], ["Si", 0.5, 0.5, 0.3647], ["Si", 0.6667, 0.8333, 0.3647], ["Si", 0.5, 1.0, 0.3647], ["Si", 0.6667, 0.3333, 0.3647], ["Si", 0.8333, 0.6667, 0.3647], ["Si", 0.8333, 0.1667, 0.3647], ["C", 0.1667, 0.6667, 0.3514], ["C", 0.3333, 0.0, 0.3514], ["C", 0.1667, 0.1667, 0.3514], ["C", 0.3333, 0.5, 0.3514], ["C", 0.5, 0.8333, 0.3514], ["C", 0.5, 0.3333, 0.3514], ["C", 0.6667, 0.6667, 0.3514], ["C", 0.8333, 0.0, 0.3514], ["C", 0.6667, 0.1667, 0.3514], ["C", 0.8333, 0.5, 0.3514], ["C", 0.0, 0.8333, 0.3514], ["C", 0.0, 0.3333, 0.3514], ["H", 0.1667, 0.6667, 0.3289], ["H", 0.3333, 0.0, 0.3289], ["H", 0.1667, 0.1667, 0.3289], ["H", 0.3333, 0.5, 0.3289], ["H", 0.5, 0.8333, 0.3289], ["H", 0.5, 0.3333, 0.3289], ["H", 0.6667, 0.6667, 0.3289], ["H", 0.8333, 0.0, 0.3289], ["H", 0.6667, 0.1667, 0.3289], ["H", 0.8333, 0.5, 0.3289], ["H", 0.0, 0.8333, 0.3289], ["H", 0.0, 0.3333, 0.3289], ["Si", 0.9999, 0.5015, 0.0002], ["Si", 0.1668, 0.833, 0.0011], ["Si", 0.0061, 0.0012, 0.9997], ["Si", 0.1674, 0.3322, 0.0006], ["Si", 0.3343, 0.6678, 0.9995], ["Si", 0.3358, 0.1664, 0.0015], ["Si", 0.4952, 0.4946, 0.9984], ["Si", 0.6675, 0.8341, 0.0007], ["Si", 0.5032, 0.0007, 0.0003], ["Si", 0.6731, 0.3336, 0.999], ["Si", 0.8319, 0.6679, 0.0001], ["Si", 0.8364, 0.1681, 0.0012], ["C", 0.1676, 0.6664, 0.0128], ["C", 0.3361, 0.9997, 0.0135], ["C", 0.1691, 0.1674, 0.014], ["C", 0.3337, 0.5005, 0.0128], ["C", 0.5002, 0.833, 0.0134], ["C", 0.5045, 0.3336, 0.0121], ["C", 0.6628, 0.6639, 0.0121], ["C", 0.8378, 0.0005, 0.013], ["C", 0.6688, 0.1674, 0.0136], ["C", 0.834, 0.5017, 0.0131], ["C", 0.9993, 0.8326, 0.0135], ["C", 0.0018, 0.3349, 0.013], ["Si", 0.1667, 0.6665, 0.0529], ["Si", 0.3342, 0.9999, 0.0532], ["Si", 0.1666, 0.1665, 0.0533], ["Si", 0.3337, 0.5004, 0.0527], ["Si", 0.4996, 0.833, 0.053], ["Si", 0.5013, 0.3336, 0.0526], ["Si", 0.6652, 0.6657, 0.0526], ["Si", 0.8346, 0.0001, 0.0529], ["Si", 0.6667, 0.1669, 0.0531], ["Si", 0.8332, 0.5002, 0.0529], ["Si", 0.9995, 0.8331, 0.0531], ["Si", 0.0003, 0.3336, 0.053], ["C", 0.1667, 0.5, 0.0661], ["C", 0.3333, 0.8333, 0.0661], ["C", 0.1667, 1.0, 0.0661], ["C", 0.3333, 0.3333, 0.0661], ["C", 0.5, 0.6667, 0.0661], ["C", 0.5, 0.1667, 0.0661], ["C", 0.6667, 0.5, 0.0661], ["C", 0.8333, 0.8333, 0.0661], ["C", 0.6667, 1.0, 0.0661], ["C", 0.8333, 0.3333, 0.0661], ["C", 0.0, 0.6667, 0.0661], ["C", 0.0, 0.1667, 0.0661], ["Si", 0.1667, 0.5, 0.106], ["Si", 0.3333, 0.8333, 0.106], ["Si", 0.1667, 1.0, 0.106], ["Si", 0.3333, 0.3333, 0.106], ["Si", 0.5, 0.6667, 0.106], ["Si", 0.5, 0.1667, 0.106], ["Si", 0.6667, 0.5, 0.106], ["Si", 0.8333, 0.8333, 0.106], ["Si", 0.6667, 1.0, 0.106], ["Si", 0.8333, 0.3333, 0.106], ["Si", 0.0, 0.6667, 0.106], ["Si", 0.0, 0.1667, 0.106], ["C", 0.1667, 0.6667, 0.1192], ["C", 0.3333, 0.0, 0.1192], ["C", 0.1667, 0.1667, 0.1192], ["C", 0.3333, 0.5, 0.1192], ["C", 0.5, 0.8333, 0.1192], ["C", 0.5, 0.3333, 0.1192], ["C", 0.6667, 0.6667, 0.1192], ["C", 0.8333, 0.0, 0.1192], ["C", 0.6667, 0.1667, 0.1192], ["C", 0.8333, 0.5, 0.1192], ["C", 0.0, 0.8333, 0.1192], ["C", 0.0, 0.3333, 0.1192], ["Si", 0.1667, 0.6667, 0.1589], ["Si", 0.3333, 0.0, 0.1589], ["Si", 0.1667, 0.1667, 0.1589], ["Si", 0.3333, 0.5, 0.1589], ["Si", 0.5, 0.8333, 0.1589], ["Si", 0.5, 0.3333, 0.1589], ["Si", 0.6667, 0.6667, 0.1589], ["Si", 0.8333, 0.0, 0.1589], ["Si", 0.6667, 0.1667, 0.1589], ["Si", 0.8333, 0.5, 0.1589], ["Si", 0.0, 0.8333, 0.1589], ["Si", 0.0, 0.3333, 0.1589], ["C", 1.0, 0.5, 0.1721], ["C", 0.1667, 0.8333, 0.1721], ["C", 0.0, 0.0, 0.1721], ["C", 0.1667, 0.3333, 0.1721], ["C", 0.3333, 0.6667, 0.1721], ["C", 0.3333, 0.1667, 0.1721], ["C", 0.5, 0.5, 0.1721], ["C", 0.6667, 0.8333, 0.1721], ["C", 0.5, 1.0, 0.1721], ["C", 0.6667, 0.3333, 0.1721], ["C", 0.8333, 0.6667, 0.1721], ["C", 0.8333, 0.1667, 0.1721], ["Si", 1.0, 0.5, 0.2119], ["Si", 0.1667, 0.8333, 0.2119], ["Si", 0.0, 0.0, 0.2119], ["Si", 0.1667, 0.3333, 0.2119], ["Si", 0.3333, 0.6667, 0.2119], ["Si", 0.3333, 0.1667, 0.2119], ["Si", 0.5, 0.5, 0.2119], ["Si", 0.6667, 0.8333, 0.2119], ["Si", 0.5, 1.0, 0.2119], ["Si", 0.6667, 0.3333, 0.2119], ["Si", 0.8333, 0.6667, 0.2119], ["Si", 0.8333, 0.1667, 0.2119], ["C", 0.1667, 0.6667, 0.2252], ["C", 0.3333, 0.0, 0.2252], ["C", 0.1667, 0.1667, 0.2252], ["C", 0.3333, 0.5, 0.2252], ["C", 0.5, 0.8333, 0.2252], ["C", 0.5, 0.3333, 0.2252], ["C", 0.6667, 0.6667, 0.2252], ["C", 0.8333, 0.0, 0.2252], ["C", 0.6667, 0.1667, 0.2252], ["C", 0.8333, 0.5, 0.2252], ["C", 0.0, 0.8333, 0.2252], ["C", 0.0, 0.3333, 0.2252], ["H", 0.1667, 0.6667, 0.2477], ["H", 0.3333, 0.0, 0.2477], ["H", 0.1667, 0.1667, 0.2477], ["H", 0.3333, 0.5, 0.2477], ["H", 0.5, 0.8333, 0.2477], ["H", 0.5, 0.3333, 0.2477], ["H", 0.6667, 0.6667, 0.2477], ["H", 0.8333, 0.0, 0.2477], ["H", 0.6667, 0.1667, 0.2477], ["H", 0.8333, 0.5, 0.2477], ["H", 0.0, 0.8333, 0.2477], ["H", 0.0, 0.3333, 0.2477], ["Ge", 0.1849, 0.0046, 0.9508], ["O", 0.1557, 0.509, 0.8708], ["O", 0.2583, 0.979, 0.9195], ["O", 0.6699, 0.1568, 0.7507], ["Ge", 0.6767, 0.1424, 0.7133], ["Ge", 0.801, 0.308, 0.7686], ["O", 0.1668, 0.3266, 0.9662], ["O", 0.5218, 0.0044, 0.9654], ["Ge", 0.5815, 0.4875, 0.8571], ["O", 0.3435, 0.1657, 0.6096], ["O", 0.6347, 0.4177, 0.829], ["O", 0.7711, 0.4552, 0.7686], ["O", 0.745, 0.0325, 0.6589], ["O", 0.0358, 0.279, 0.6622], ["Ge", 0.134, 0.8056, 0.9071], ["O", 0.7694, 0.7891, 0.8142], ["O", 0.1457, 0.9004, 0.8167], ["O", 0.352, 0.3365, 0.656], ["O", 0.1695, 0.8472, 0.6101], ["Ge", 0.1246, 0.4632, 0.7382], ["O", 0.2746, 0.0776, 0.8659], ["O", 0.8383, 0.382, 0.861], ["O", 0.2763, 0.0385, 0.6568], ["O", 0.9669, 0.9357, 0.8586], ["O", 0.2076, 0.2869, 0.8621], ["O", 0.013, 0.5446, 0.6792], ["O", 0.7071, 0.3112, 0.7034], ["Ge", 0.8123, 0.9872, 0.6282], ["O", 0.4781, 0.9974, 0.6115], ["Ge", 0.3138, 0.6183, 0.7896], ["Ge", 0.8118, 0.6834, 0.9299], ["O", 0.8108, 0.5253, 0.9188], ["O", 0.5282, 0.2509, 0.6583], ["O", 0.7166, 0.0073, 0.9172], ["Ge", 0.3117, 0.3729, 0.9434], ["O", 0.0237, 0.0744, 0.7301], ["O", 0.9705, 0.9913, 0.6121], ["Ge", 0.3103, 0.6538, 0.929], ["O", 0.07, 0.0788, 0.6768], ["O", 0.671, 0.7071, 0.9179], ["O", 0.916, 0.3497, 0.9159], ["O", 0.4729, 0.4718, 0.9636], ["O", 0.8501, 0.1413, 0.7129], ["O", 0.767, 0.9483, 0.7673], ["Ge", 0.8303, 0.6233, 0.7528], ["Ge", 0.6516, 0.8801, 0.6805], ["O", 0.304, 0.4937, 0.9192], ["O", 0.1598, 0.3222, 0.6102], ["Ge", 0.2672, 0.4625, 0.8502], ["O", 0.6628, 0.8498, 0.6093], ["O", 0.1523, 0.6579, 0.9183], ["O", 0.3286, 0.1608, 0.9668], ["O", 0.8213, 0.6674, 0.966], ["O", 0.2829, 0.5256, 0.7584], ["O", 0.1195, 0.7827, 0.871], ["Ge", 0.3679, 0.6977, 0.6454], ["O", 0.8216, 0.3247, 0.6504], ["Ge", 0.1238, 0.9272, 0.8515], ["Ge", 0.0363, 0.1911, 0.6991], ["Ge", 0.8041, 0.4248, 0.8263], ["O", 0.2198, 0.5212, 0.6533], ["Ge", 0.3082, 0.2347, 0.8833], ["O", 0.1534, 0.3654, 0.7123], ["O", 0.7304, 0.842, 0.7103], ["O", 0.8684, 0.6347, 0.7174], ["O", 0.7848, 0.8329, 0.6544], ["O", 0.8388, 0.1492, 0.6104], ["O", 0.2607, 0.2264, 0.9195], ["O", 0.1537, 0.8673, 0.7074], ["O", 0.4499, 0.7848, 0.9085], ["Ge", 0.8375, 0.9823, 0.7332], ["Ge", 0.674, 0.7765, 0.7832], ["O", 1.0, 0.7754, 0.6641], ["Ge", 0.7877, 0.8094, 0.8501], ["Ge", 0.3206, 0.9498, 0.6314], ["Ge", 0.6308, 0.8331, 0.9021], ["O", 0.8387, 0.6674, 0.612], ["O", 0.1147, 0.6174, 0.7312], ["Ge", 0.4753, 0.321, 0.6294], ["O", 0.7871, 0.2822, 0.8056], ["O", 0.6773, 0.8654, 0.8668], ["Ge", 0.8486, 0.4198, 0.9425], ["O", 0.3631, 0.6741, 0.6097], ["O", 0.503, 0.7175, 0.6684], ["O", 0.1696, 0.8464, 0.967], ["O", 0.2317, 0.4825, 0.8157], ["O", 0.5655, 0.9684, 0.7016], ["O", 0.9559, 0.5962, 0.8214], ["O", 0.9881, 0.7535, 0.7703], ["Ge", 0.8295, 0.701, 0.6472], ["O", 0.6925, 0.334, 0.9641], ["O", 0.3166, 0.82, 0.6553], ["Ge", 0.7051, 0.3655, 0.6678], ["Ge", 0.68, 0.0097, 0.9524], ["O", 0.8298, 0.1649, 0.9664], ["Ge", 0.2097, 0.3495, 0.6448], ["Ge", 0.0078, 0.4425, 0.6496], ["O", 0.3371, 0.6742, 0.9651], ["Ge", 0.9822, 0.4468, 0.8841], ["O", 0.5003, 0.7303, 0.7943], ["O", 0.0236, 0.5043, 0.614], ["O", 0.0292, 0.0049, 0.9649], ["O", 0.9953, 0.5038, 0.9657], ["O", 0.4866, 0.4768, 0.6112], ["O", 0.6873, 0.6547, 0.7609], ["Ge", 0.0778, 0.7343, 0.7988], ["O", 0.2339, 0.726, 0.7924], ["O", 0.6396, 0.3448, 0.6106], ["O", 0.6724, 0.8522, 0.9663], ["O", 0.4595, 0.5542, 0.8523], ["Ge", 0.0416, 0.6769, 0.7038], ["O", 0.4964, 0.3547, 0.8832], ["O", 0.9833, 0.8196, 0.919], ["Ge", 0.1252, 0.9493, 0.6776], ["O", 0.7215, 0.5372, 0.6645], ["O", 0.9771, 0.3502, 0.7601], ["O", 0.7461, 0.6428, 0.8661]]}, "definitions": "The barrier for holes is the channel's valence edge less the insulator's, and that for electrons is the insulator's conduction edge less the channel's. By our own rule, the glass's valence edge passes over one filled level for every 20 anions, which in oxides usually puts it 0.2 to 0.7 eV under the highest, and with nitrogen can put it further. Its conduction edge passes over up to as many empty levels that are spread over fewer than ten atoms.", "run_times": ["r²SCAN and HSE06 on the channel's crystal (8 atoms): 8 s on 16 vCPUs (Intel Xeon).", "melt, quench and vibrations of the glass with PET-MAD, 6 runs (114 atoms): 2,234 to 2,953 s each on 4 vCPUs (AMD EPYC).", "r²SCAN relaxation of the glass in the DFT code, 6 runs (114 atoms): 148 to 634 s each on 16 vCPUs (AMD EPYC, Intel Xeon).", "levels of the glass in the DFT code, once with HSE06 and twice with dielectric-dependent PBE0, 6 runs (114 atoms): 408 to 4,064 s each on 16 vCPUs (AMD EPYC, Intel Xeon).", "melt and quench of the insulator on the channel with PET-MAD, 10 runs (285 atoms): 1,454 to 3,726 s each on 16 vCPUs (AMD EPYC).", "r²SCAN relaxation of the stack in the DFT code, 10 runs (381 atoms): 184 to 346 s each on 16 vCPUs (AMD EPYC)."]}